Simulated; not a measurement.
{"formula": "Mg2SiSe4", "space_group": "Pnma", "property": "point defect", "of": {"defect": "Mg on Si's site"}, "method": {"name": "r²SCAN supercell at one k-point, searched from several starting structures in PBEsol, corrected for its size, and set against HSE06's band edges", "program": "VASP 6.6.1, with our DFT code for the band edges and the permittivity, and pydefect 0.10.1 for the correction", "known_error": "This sort of defect wasn't checked systematically, but donors' levels deeper than 0.1 eV were 0.4 eV from measured ones on average, and anion vacancies' 0.6 eV, and localised holes were up to 0.8 eV too deep; formation energies were 0.5 eV off for Schottky and Frenkel pairs, nearly all in halides, and a like calculation of neutral oxygen vacancies was 0.8 eV off."}, "notes": ["Charges from +4 to −2 were calculated, in a supercell of 56 atoms whose images lie 10.0 Å apart. There, at one mean-value k-point, away from Γ, VASP relaxed 23 defect structures with PBEsol, and then, with r²SCAN, the best at each charge that the defect held. A relaxation stops, often at its first step in the second functional, once it is predicted to gain under 4 meV more in the first or 8 meV in the second, and that gain is counted. One that runs out of steps may have up to 50 meV left. The size correction (after Kumagai and Oba) uses a static permittivity of 9.4 to 10.7 by axis.", "The remaining notes are on the crystal's structure and ground state.", "The gap in r²SCAN is typically 20 to 30% too narrow, by our tests."], "caution": "Some of these results are doubtful; see the notes after them.", "values": {"host_band_gap_eV": 3.07, "stable_charges": [2, 0, -1, -2], "transition_levels": [{"charges": "+2/0", "above_valence_band_eV": 0.65, "below_conduction_band_eV": 2.42}, {"charges": "0/-1", "above_valence_band_eV": null, "below_conduction_band_eV": null}, {"charges": "-1/-2", "above_valence_band_eV": 1.03, "below_conduction_band_eV": 2.04, "kind": "hole localised at the defect"}], "formation_energy_with_fermi_level_at_valence_band_top_eV": {"+2": 0.98, "+1": 1.88, "0": 2.29, "-1": 2.96, "-2": 3.99}, "formation_energy_with_fermi_level_in_mid_gap_eV": 0.92, "growth_for_these_energies": {"favours_the_defect": "most", "chemical_potentials_from_elements_at_0_K_eV": {"Mg": -2.91, "Si": -1.64}, "in_equilibrium_with": ["solid MgSe from the Materials Project", "solid MgSe₂ from the Materials Project"]}, "opposite_growth": {"chemical_potentials_from_elements_at_0_K_eV": {"Mg": -2.22, "Si": 0.0}, "in_equilibrium_with": ["elemental Si", "solid SiSe₂ (structure by analogy)"], "adds_to_formation_energy_eV": 0.94}, "unpaired_electrons": {"+2": 0, "0": 0, "-1": 1, "-2": 0}, "capture_of_a_carrier": {"charge_before": -1, "captures": "electron", "zero_phonon_line_eV": 2.04, "relaxation_energy_eV": 0.48, "mean_phonon_energy_meV": 28, "huang_rhys_factor": 17.0, "classical_barrier_to_nonradiative_capture_eV": 1.25, "emission_peak_if_radiative_eV": 1.55, "emission_width_at_300_K_eV": 0.39}}, "structure": {"cell": {"a": 13.405, "b": 7.831, "c": 6.254}, "sites": [["Mg", "4a", 0, 0, 0], ["Mg", "4c", 0.2318, 0.25, 0.4939], ["Si", "4c", 0.4111, 0.25, 0.9045], ["Se", "4c", 0.0677, 0.25, 0.7431], ["Se", "4c", 0.4076, 0.25, 0.2646], ["Se", "8d", 0.1673, 0.5212, 0.2491]], "relaxed_in": "r²SCAN", "starting_structure": "a calculated one from the Materials Project"}, "ground_state": {"method": "r²SCAN", "program": "our DFT code", "energy_above_hull_meV_per_atom": 0, "magnetic_order": "none"}, "notes_on_the_results": {"notes": ["Aligned by the mean electrostatic potential, HSE06's valence-band top lies 0.35 eV below r²SCAN's, and its conduction-band bottom 0.11 eV above r²SCAN's, whose gap is 2.61 eV with the supercell's settings. Unless it is said below, a deep level stays put while those edges move, so its depth changes by that edge's shift.", "The level (+2/0) takes more than one electron at once (negative U), and there the charge +1 lies 0.24 eV higher. The level (0/−1) isn't settled, since if the localised hole comes out too deep, it comes out too near the valence band. The crossing (0/−2) doesn't depend on that, and lies 0.85 eV above the valence-band top. At the level (−1/−2) the hole is localised on a single Se (one with 4 Mg neighbours). Its energy is taken from the orbital that it empties, in the distorted cell with that orbital filled, since r²SCAN would spread it out, and moves with the valence-band top from r²SCAN to HSE06.", "At a charge of −2, it has 4 Se at 2.44 to 2.54 Å, where Si had 4 Se at 2.25 to 2.29 Å. At a charge of 0, it has 4 Se at 2.50 to 2.79 Å, where Si had 4 Se at 2.25 to 2.29 Å (of which 1 Se is now 3.58 Å away), and lies 1.6 Å off the site, and one Se atom has moved 0.9 Å off its site. At a charge of +2, it has 6 Se at 2.46 to 2.93 Å and 1 Si at 2.87 Å, where Si had 4 Se at 2.25 to 2.29 Å (of which 1 Se is now 4.29 Å away), and lies 2.0 Å off the site, and one Se atom has moved 2.0 Å off its site. At a charge of −1 the defect has the localised hole. 60% of its orbital is on one Se, with 16% in all on two more Se nearby. The first Se's 4 bonds to Mg, of 2.54 to 2.68 Å, lengthen by between 0.07 and 0.24 Å.", "At a charge of −1 the defect can capture an electron from the conduction-band bottom, which frees 2.04 eV. The atoms then move, by 3.0 amu^½ Å in mass-weighted distance, and give 0.48 eV to phonons, so the emission peaks at 1.55 eV. Of that relaxation, 0.12 eV is the correction for the cell's size, mostly for the ions' polarisation beyond it. The motion and its forces are only those within the cell. By the forces that set off that motion, the phonons' mean energy is 28 meV, and so the Huang–Rhys factor is 17. That makes the band 0.28 eV wide at half its height in the cold, and 0.39 eV at 300 K. The two states' parabolas cross 1.2 eV up, which is the classical barrier to capture without light. Any error in HSE06's gap passes into these energies. Stiff modes rule the phonons' mean energy, so the Huang–Rhys factor is a lower bound. In our tests in GaN, this method's emission peaks were 0.15 to 0.9 eV too low.", "These numbers aren't settled, and are only for information. Counted from the valence-band top, the runs put the level (0/−1) at 0.67 eV.", "With the Fermi level less than 1.07 eV below the conduction-band bottom its energy is below zero, so it would form until it had pushed the Fermi level back.", "The charge −1 is stable by only 0.18 eV, which is within this method's error, so it may not be stable at all. At a charge of +2 it has moved so far that it is really an interstitial beside a vacancy. This Mg has no valence electron left to give once the defect's charge is −2, so at 0 and +2 the further holes are on the host's atoms, some of which may have formed a new bond. Only the nearest neighbours are listed, so longer bonds may be left out. HSE06 often makes so wide a gap too narrow, by a few tenths of an eV or, in the widest, by over 2 eV, so levels may lie further from one edge or both than is given, and one just inside the true gap may be missed. The edges' error also passes into the formation energies of charged states, and of those with a shallow or localised carrier."]}, "run_times": {"this_property": ["Our DFT code, r²SCAN single point (28 atoms, 18 k-points): 23 s on 4 vCPUs (AMD EPYC).", "Our DFT code, HSE06 single point (28 atoms, 18 k-points): 1.9 min on 32 vCPUs (AMD EPYC).", "Our DFT code, r²SCAN single point with band energies (28 atoms, 32 k-points, bands at 4 k-points): 14 s on 16 vCPUs (AMD EPYC).", "Our DFT code, r²SCAN DFPT Γ-point phonons, permittivity and Born charges with their ground state (28 atoms, 24 k-points, further k-points of its own for the field's response): 3.7 min on 16 vCPUs (AMD EPYC).", "pydefect, finite-size charge corrections, 32 runs: 2 to 5 s each on 4 vCPUs, summing to 86 s.", "Its runs, timed or not, include those on the perfect crystal, and any on an element, but not those behind its hull of competing phases."]}}